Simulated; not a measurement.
{"formula": "NaCrF6", "space_group": "P-1", "property": "effective masses", "method": {"name": "r²SCAN+U without spin–orbit coupling or phonons, as the bare bands' conductivity masses, averaged over each edge's carriers at 300 K", "program": "The DFT code and BoltzTraP2 26.3.1"}, "notes": ["A carrier's mass is the harmonic mean over directions.", "The distance to the next band is the least at one k-point, among the states within 0.1 eV of the edge.", "A density-of-states mass is that of one band with both spins which would hold as many carriers.", "The moments are held in their order, which a real crystal may have lost at 300 K. Another order, even of nearly the same energy, can halve or double a heavy mass.", "Values are capped at 50 mₑ. A heavier mass is only rough, and the interpolation's noise can make it far too light.", "These masses can depend strongly on the U, and with the same U two codes differed by a quarter in one of our tests. Real carriers in such a crystal may hop as small polarons, which are left out.", "Coordinates of k are in the reciprocal axes of the conventional cell.", "The remaining notes are on the crystal's structure and ground state.", "The crystal's structure is within 0.1 Å of space group R-3.", "In our tests on five chlorides and bromides, the gap in r²SCAN with a U was up to 1.5 eV too narrow. We have tested no fluoride, whose gap may be several eV too narrow.", "r²SCAN+U can choose the wrong magnetic order, or give one to a crystal that really has none.", "With a U, an order of the d orbitals can distort a crystal far more than it really does."], "caution": "Some of these results are doubtful; see the notes after them.", "values": {"electron_mass_mₑ": 12, "electron_masses_by_direction_mₑ": {"at 6° from a": 7.2, "at 27° from [110]": 14, "at 11° from the normal to the ab plane": 23}, "electron_density_of_states_mass_mₑ": 8.3, "effective_density_of_conduction_states_at_300_K_per_cm3": 6e+20, "conduction_bottom_at": "Γ", "distance_to_the_next_conduction_band_of_its_spin_eV": 0.0, "distance_to_the_conduction_bottom_of_the_other_spin_eV": 0.86, "hole_mass_mₑ": 14, "hole_masses_by_direction_mₑ": {"at 7° from a": 8.3, "at 20° from the normal to the ac plane": 14, "at 16° from [01−1]": "over 50"}, "hole_density_of_states_mass_mₑ": 9.1, "effective_density_of_valence_states_at_300_K_per_cm3": 6.9e+20, "valence_top_at": "zone-boundary point k = (0, 0.5, 0)", "distance_to_the_next_valence_band_of_its_spin_eV": 1.31, "distance_to_the_valence_top_of_the_other_spin_eV": 1.35}, "structure": {"cell": {"a": 5.116, "b": 5.12, "c": 5.598, "alpha": 90.25, "beta": 116.97, "gamma": 119.28}, "sites": [["Na", "1a", 0, 0, 0], ["Cr", "1g", 0, 0.5, 0.5], ["F", "2i", 0.1347, 0.2845, 0.7109], ["F", "2i", 0.1355, 0.4221, 0.2817], ["F", "2i", 0.4242, 0.8393, 0.7172]], "relaxed_in": "r²SCAN+U (U = 1 eV on Cr)", "starting_structure": "a calculated one from the Materials Project"}, "ground_state": {"method": "r²SCAN+U", "program": "dft", "energy_above_hull_meV_per_atom": 0, "magnetic_order": "ferromagnetic", "kind_of_order_is_decided_in_this_method": false}, "notes_on_the_results": {"notes": ["Holes, whose edge lies at the zone-boundary point k = (0, 0.5, 0): 8.32 mₑ at 7° from a, 14.2 at 20° from the normal to the ac plane and 51 at 16° from [01−1], with a harmonic mean of 14.3. Their density-of-states mass, that of one band with both spins which would hold as many carriers as all their valleys do, is 9.11 mₑ. At the edge's own wavevector, the next band of its spin lies 1.47 eV lower. Among the states within 0.1 eV of the edge, that vertical distance falls to about 1.31 eV. The other spin's edge lies about 1.35 eV lower.", "The gap of these bands, 0.85 eV, is well under HSE06's, 2.81, but HSE06 can overstate the gaps of such compounds, so either may be the nearer.", "The remaining notes are on the crystal's structure and ground state.", "The crystal's relaxation began in space group R-3 with 8 atoms in the primitive cell, and didn't keep that symmetry.", "The magnetic order is undecided, since the lowest states are too close to rank with confidence."], "on_the_method": {"known_error": "We have no test on magnets or on bands as narrow as its electrons' and holes', whose masses depend strongly on the functional and the U, and whose real carriers often hop as small polarons."}}, "run_times": {"this_property": ["r²SCAN+U single point with band energies, 4 runs (8 atoms, 384 k-points, spin-polarised): from 8 s (bands at 225 k-points) to 37 s (bands at 320 k-points) on 16 vCPUs, summing to 95 s.", "BoltzTraP2, band interpolation and Boltzmann transport (8 atoms, 3 bands, 449 irreducible k-points): 5 s on 4 vCPUs (AMD EPYC).", "Together these used 26 vCPU-minutes."]}}